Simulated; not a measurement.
{"formula": "Rb2SbF5", "space_group": "Cmcm", "property": "band gap under pressure", "method": {"name": "r²SCAN, from cells of slightly less and more volume with the shape and atoms relaxed, at 0 K", "program": "dft", "known_error": "In our tests of r²SCAN on nine mostly stiff crystals without moments, the gap's dE/d ln V was on average 1.0 eV from the measured one and its dE/dP 7 meV per GPa, though a soft crystal's error per GPa can be many times that."}, "notes": ["The slopes leave out spin–orbit coupling, which can change them.", "The remaining notes are on the crystal's structure and ground state.", "The gap of a halide in r²SCAN is typically 25 to 35% too narrow, by our tests."], "structure": {"cell": {"a": 6.403, "b": 13.658, "c": 6.821}, "sites": [["Rb", "4c", 0, 0.0572, 0.25], ["Rb", "4c", 0, 0.7415, 0.25], ["Sb", "4c", 0, 0.411, 0.25], ["F", "4c", 0, 0.2673, 0.25], ["F", "16h", 0.2317, 0.3829, 0.0417]], "relaxed_in": "r²SCAN", "starting_structure": "a calculated one from the Materials Cloud three-dimensional crystals database, as copied in the data set Massive Atomic Diversity"}, "values": {"gap_slope_with_pressure_meV_per_GPa": 54.1, "gap_slope_with_log_volume_eV": -1.2, "least_direct_gap_slope_with_log_volume_eV": -1.17, "hydrostatic_bulk_modulus_GPa": 22.2}, "ground_state": {"method": "r²SCAN", "program": "dft", "energy_above_hull_meV_per_atom": 0, "band_gap_eV": 5.33, "band_gap_with_spin_orbit_eV": 5.3, "magnetic_order": "none"}, "notes_on_the_results": {"notes": ["With 2% less and more volume (steps of 0.02 in ln V), and the shape and atoms relaxed, the pressure changes by +0.48 and −0.41 GPa, which is a bulk modulus of 22.2 GPa. Each 1% of volume changes a by 0.18%, b by 0.65% and c by 0.16%.", "The r²SCAN gap changes by +26 meV when squeezed and by −22 meV when stretched, so dE/d ln V is −1.20 eV and dE/dP is 54.1 meV per GPa.", "The least direct gap changes by +24 meV when squeezed and by −22 meV when stretched, so its dE/d ln V is −1.17 eV and its dE/dP is 52.8 meV per GPa."]}, "run_times": {"this_property": ["r²SCAN relaxation in a fixed cell, 8 runs (16 atoms, 144 k-points): from 13 s (4 steps) to 20 s (5 steps) on 16 vCPUs (AMD EPYC), summing to 2.3 min.", "r²SCAN single point with band energies (16 atoms, 36 k-points, bands at 39 k-points): 15 s on 4 vCPUs (AMD EPYC).", "r²SCAN single point with band energies, 2 runs (16 atoms, 36 k-points, bands at 42 k-points): 7 to 8 s each on 16 vCPUs (AMD EPYC).", "Together these used 42 vCPU-minutes."]}}